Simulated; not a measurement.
{"formula": "K3Nd3P4S16", "space_group": "C2/c", "property": "effective masses", "method": {"name": "r²SCAN+rVV10 without spin–orbit coupling or phonons, as the bare bands' conductivity masses, averaged over each edge's carriers at 300 K", "program": "Our DFT code and BoltzTraP2 26.3.1"}, "notes": ["A carrier's mass is the harmonic mean over directions.", "The distance to the next band is the least at one k-point, among the states within 0.1 eV of the edge.", "Real 4f levels, which are left out, can lie within the gap, and then take the place of a band edge.", "Coordinates of k are in the reciprocal axes of the conventional cell.", "The remaining notes are on the crystal's structure and ground state.", "Nd is calculated as trivalent, with its 4f electrons held in the core, so their moment and levels are left out. Its PAW file is pslibrary's, regenerated with an added f projector that was set by agreement with VASP.", "The gap in r²SCAN+rVV10 is usually too narrow, but the 4f levels that are left out, above all Pr's and Tb's, can really lie inside a wide gap, and make the real one narrower still."], "caution": "Some of these results are doubtful; see the notes after them.", "values": {"electron_mass_mₑ": 4.0, "electron_masses_by_direction_mₑ": {"along [101]": 2.4, "at 6° from [10−1]": 5.2, "along b": 7.0}, "electron_density_of_states_mass_mₑ": 4.5, "effective_density_of_conduction_states_at_300_K_per_cm3": 2.4e+20, "conduction_bottom_at": "near k = (0.57, 0.03, 0.1)", "distance_to_the_next_conduction_band_eV": 0.0, "hole_mass_mₑ": 8.7, "hole_masses_by_direction_mₑ": {"at 2° from a": 4.7, "along b": 12, "at 2° from the normal to the ab plane": 21}, "hole_density_of_states_mass_mₑ": 8.1, "effective_density_of_valence_states_at_300_K_per_cm3": 5.8e+20, "valence_top_at": "near k = (0.32, 0.13, 0.29)", "distance_to_the_next_valence_band_eV": 0.0}, "structure": {"cell": {"a": 16.202, "b": 11.626, "c": 14.662, "beta": 90.22}, "sites": [["K", "4a", 0, 0, 0], ["K", "8f", 0.2104, 0.179, 0.3392], ["Nd", "4e", 0, 0.7498, 0.25], ["Nd", "8f", 0.13, 0.3815, 0.0134], ["P", "8f", 0.0831, 0.3141, 0.5221], ["P", "8f", 0.1849, 0.1454, 0.8589], ["S", "8f", 0.0105, 0.2611, 0.4159], ["S", "8f", 0.0204, 0.4335, 0.6029], ["S", "8f", 0.0927, 0.0473, 0.806], ["S", "8f", 0.1121, 0.1808, 0.6049], ["S", "8f", 0.1608, 0.3156, 0.8263], ["S", "8f", 0.1859, 0.3926, 0.4735], ["S", "8f", 0.1853, 0.1314, 0.9984], ["S", "8f", 0.2031, 0.3999, 0.1912]], "relaxed_in": "r²SCAN+rVV10", "starting_structure": "a measured one from the Crystallography Open Database"}, "ground_state": {"method": "r²SCAN+rVV10", "program": "our DFT code", "energy_above_hull_meV_per_atom": 0, "magnetic_order_without_4f_moments": "none"}, "notes_on_the_results": {"on_the_method": {"known_error": "We have no test on bands as narrow as its electrons' and holes', whose masses depend strongly on the functional, and whose real carriers often hop as small polarons."}}, "run_times": {"this_property": ["Our DFT code, r²SCAN+rVV10 single point with band energies, 6 runs (52 atoms, 8 k-points): from 15 s (bands at 2 k-points) to 2.8 min (bands at 129 k-points) on 16 vCPUs, summing to 9.9 min.", "BoltzTraP2, band interpolation and Boltzmann transport (52 atoms, 15 bands, 256 irreducible k-points): 4 s on 4 vCPUs (Intel Xeon).", "Together these used 2.7 vCPU-hours."]}}